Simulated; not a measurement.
{"formula": "AgFeS2", "space_group": "I-42d", "property": "electronic permittivity and Born charges", "method": {"name": "HSE06 perturbation theory, with the ions held, on the structure from r²SCAN, in its magnetic order", "program": "dft", "known_error": "In our tests of HSE06 on 15 magnetic insulators, beside four in which it gave no value or didn't finish, the electronic permittivity was typically 6% from the measured one, and no crystal's mean error was much over 10%, except in two compounds of Eu, whose values were 20 and 51% too high."}, "notes": ["The indices and the reflectance, at normal incidence, hold well below the gap and above the vibrations, and the polarisability is by Clausius and Mossotti's relation. A single permittivity is a mean over directions, and the single index and the reflectance follow from the mean electronic permittivity. The principal indices are listed lowest first, and the birefringence is their spread.", "Tensors have x along a and y in the plane of a and b, and a Born tensor is that of the atom at its site's listed position, with a row for each direction of the field.", "The structure's stability wasn't tested in HSE06.", "The remaining notes are on the crystal's structure and ground state.", "r²SCAN's large moments can open a gap in a chalcogenide or pnictide of Fe, Co or Ni that is really a metal, as FeSe is, though a real gap may also be over twice as wide.", "r²SCAN can choose the wrong magnetic order, or give one to a crystal that really has none."], "caution": "Some of these results are doubtful; see the notes after them.", "structure": {"cell": {"a": 5.653, "c": 10.398}, "sites": [["Ag", "4a", 0, 0, 0], ["Fe", "4b", 0, 0, 0.5], ["S", "8d", 0.2947, 0.25, 0.125]], "relaxed_in": "r²SCAN", "starting_structure": "a measured one from the Crystallography Open Database"}, "values": {"electronic_permittivity": 8.09, "refractive_index": 2.84, "principal_refractive_indices": [2.828, 2.854, 2.854], "birefringence": 0.026, "reflectance_below_the_gap": 0.23, "electronic_polarisability_Å3_per_formula_unit": 13.9, "electronic_permittivity_tensor": [[8.14, 0, 0], [0, 8.14, 0], [0, 0, 8.0]], "born_charges_e": [{"site": "Ag", "mean": 1.03, "tensor": [[1.13, -0.06, 0], [0.06, 1.13, 0], [0, 0, 0.84]]}, {"site": "Fe", "mean": 3.01, "tensor": [[2.9, -0.24, 0], [0.24, 2.9, 0], [0, 0, 3.23]]}, {"site": "S", "mean": -2.02, "tensor": [[-1.71, 0, 0], [0, -2.32, 1.32], [0, 1.14, -2.03]]}]}, "ground_state": {"method": "r²SCAN", "program": "dft", "energy_above_hull_meV_per_atom": 0, "magnetic_order": "antiferromagnetic"}, "notes_on_the_results": {"notes": ["Where the gap without exact exchange is narrow or closed, as it is here, HSE06's electronic permittivity can be far off."]}, "run_times": {"this_property": ["HSE06 single point (8 atoms, 75 k-points, spin-polarised): 43 s on 16 vCPUs (AMD EPYC).", "HSE06 DFPT permittivity and Born charges with their ground state (8 atoms, 75 k-points, spin-polarised): 20 min on 32 vCPUs (AMD EPYC).", "Together these used 11 vCPU-hours."]}}